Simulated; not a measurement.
{"formula": "Sr2PdCu4Sb3", "space_group": "P-4m2", "property": "optical response and colour of a metal", "method": {"name": "r²SCAN", "program": "dft", "known_error": "In our tests on 21 metals, its reflectance near 633 nm missed the measured one by 4 percentage points in the median, but by 19 to 28 in copper, TiN and AuAl₂, and in an earlier test by 38 in VN."}, "notes": ["The spectrum is that of independent particles, without local fields or spin–orbit coupling. The free electrons' damping isn't calculated, but taken as 0.1 eV. The transitions between bands are smeared by 0.1 eV, and their lifetimes, which would smooth peaks and dips, are left out.", "A reflectance is a flat surface's at normal incidence, and the colour is that of its mirror reflection in daylight. They and ε are means over polarisations. The film is free-standing and has that mean ε, and the sunlight is AM1.5G. The sphere is far smaller than the wavelength, and a value for a range is a mean over photon energy. The dip is the lowest clear local minimum from 390 to 750 nm, and its place is only rough.", "r²SCAN puts the filled d bands of Cu too high, so any transitions from them begin too low, in a true metal by some tenths of an eV.", "The lowest plasmon is taken as the first energy at which ε₁ rises through zero with an ε₂ under 2, or under 5 if that zero is sharp. The strongest peak of energy loss can lie far higher. Over 8 eV ε₁ often grazes zero, so the plasmon can be many eV wide, and another zero could have counted. Its energy hasn't been tested against measurement."], "structure": {"cell": {"a": 4.428, "c": 10.719}, "sites": [["Sr", "2g", 0, 0.5, 0.2471], ["Pd", "1a", 0, 0, 0], ["Cu", "1c", 0.5, 0.5, 0.5], ["Cu", "1d", 0, 0, 0.5], ["Cu", "2g", 0, 0.5, 0.8734], ["Sb", "1b", 0.5, 0.5, 0], ["Sb", "2g", 0, 0.5, 0.634]], "relaxed_in": "r²SCAN", "starting_structure": "a calculated one from the Alexandria database"}, "values": {"unscreened_plasma_energy_of_free_electrons_eV": 3.55, "least_unscreened_plasma_energy_over_polarisations_eV": 1.95, "polarisation_of_plasmon_and_onset": "across c", "lowest_plasmon_eV": 13.0, "interband_onset_eV": null, "reflectance_percent": {"450 nm": 42, "550 nm": 46, "633 nm": 45, "650 nm": 43}, "permittivity_at_633_nm": {"ε1": 6.2, "ε2": 16}, "dip_in_reflectance": {"wavelength_nm": 480, "reflectance_percent": 40}, "interband_ε2": {"0.5 eV": 32, "0.75 eV": 13, "1 eV": 12, "1.25 eV": 15, "1.5 eV": 18, "2 eV": 17, "3 eV": 12, "5 eV": 7.1}, "colour_CIELAB": {"L*": 73, "a*": 1, "b*": 4, "C*": 4}, "sunlight_absorbed_by_an_opaque_piece_percent": 52, "daylight_through_a_10_nm_film_percent": 32, "width_of_hyperbolic_range_eV": 0.0, "absorption_of_a_small_sphere_in_water_um2_per_um3": {"400 to 700 nm": 16, "700 to 1350 nm": 8.0}, "mean_interband_ε2_from_800_to_2500_nm": 16}, "ground_state": {"method": "r²SCAN", "program": "dft", "energy_above_hull_meV_per_atom": 65, "magnetic_order": "none"}, "notes_on_the_results": {"notes": ["The free electrons' plasma energy is 3.55 eV (4.1 across c and 2.0 along c). The plasmon is given for light polarised across c, where the crystal conducts best. That polarisation's ε₁ first rises through zero at 1.16 eV, but with an ε₂ of 12 that is too damped to count as a plasmon. The lowest zero that is sharp, or has little loss, is the plasmon at 13.00 eV.", "Up to 8 eV, the mean ε₂ of the transitions between bands has a local peak of 18 at 1.4 eV. For light polarised across c, the ε₂ of the transitions between bands is already over 1 at 0.3 eV, the lowest energy that is looked at, so no onset is given. A clear window, in which it stays under 1 just above the plasmon, is looked for only where the plasmon lies under 5 eV.", "At 633 nm, by axis, ε is 7.3 + 13i across c and 3.8 + 24i along c. Depending on the polarisation, it reflects 40% across c and 54% along c, a contrast of 14 points.", "Between 0.5 and 5 eV, a small sphere of it in water absorbs with its most prominent peak at 1.68 eV, where its cross-section for each volume is 11 μm² per μm³ and ε is 3.4 + 11i for the polarisation that absorbs most. By 5 eV that cross-section has risen further, to 68. The sphere's plasmon needs ε₁ near −3.5 and a small ε₂.", "From 3.57 eV to 4.50 eV, ε₁ is negative for one polarisation and positive for another, and that is the widest of several such stretches. But to count as hyperbolic it has to be larger in size than ε₂ in both, and no such range is 0.05 eV wide. Within that stretch it comes nearest at 3.84 eV, where ε is −1.1 + 9.2i across c and 1.2 + 8.6i along c."]}, "run_times": {"this_property": ["r²SCAN single point with independent-particle optics (10 atoms, 294 k-points, 147-point k-mesh for the optics, 157 bands, k·p interpolation between the k-points): 3.7 min on 4 vCPUs (Intel Xeon)."]}}